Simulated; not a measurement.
{"formula": "Pt6CuIn", "space_group": "P4/mmm", "property": "orbital make-up of the electronic states", "method": {"name": "r²SCAN, with Löwdin's projections of the states", "program": "our DFT code", "known_error": "In our tests on 61 crystals, our DFT code and VASP agreed within 0.05 eV on a centre and 1 point on a share nine times in ten, but another choice of orbitals often changes a share by 10 to 60% of itself, and typically moves a centre by 0.1 eV, or by 0.3 for an early metal's d and 0.7 for a metal's p."}, "notes": ["Our DFT code projects the states on free atoms' orbitals, made orthogonal by Löwdin's method, and our own script averages over energy, so counts and shares are approximate.", "A shell's centre is the mean energy of the middle 80% of its filled states, over all its element's atoms, and its marks are the means around their 10% and 90% points. Its count includes its share of the bonds, so a formally empty shell has one too.", "Energies are from the Fermi level, and states are counted down to −12 eV, or −17 for In 5s and In 5p. A shell may have gaps between its marks, so its centre is a mean and needn't be a level. Weight in a distant band can pull a mark far out, and the centre too.", "Densities of states are of both spins, and are converged to about 5%, except beside narrow peaks and in dips. Those at the Fermi level are averaged over about 0.1 eV, so beside a steep edge they take in its tail.", "The rest of the states lies in shells that aren't named, such as most elements' outer s, or in no orbital, as between the atoms. Most metals' empty p shells aren't projected on, so their neighbours' counts and shares take in part of that weight.", "These states are calculated without spin–orbit coupling, which would split In 5p and Pt 5d."], "values": {"filled_shells": {"Pt 5d": {"electrons_per_atom": 9.0, "centre_eV": -3.32, "lower_mark_eV": -5.8, "upper_mark_eV": -0.9}, "Cu 3d": {"electrons_per_atom": 9.7, "centre_eV": -2.32, "lower_mark_eV": -4.1, "upper_mark_eV": -1.0}, "In 5s": {"electrons_per_atom": 1.1, "centre_eV": -7.1, "lower_mark_eV": -9.5, "upper_mark_eV": -1.6}, "In 5p": {"electrons_per_atom": 2.1, "centre_eV": -4.84, "lower_mark_eV": -7.8, "upper_mark_eV": -1.6}}, "states_at_the_fermi_level_per_eV_per_atom": 0.98, "mean_states_per_eV_per_atom_in_ranges_from_the_fermi_level": {"−1.5 to 0 eV": 1.17, "−0.3 to 0 eV": 0.8, "0 to 0.3 eV": 0.93, "0 to 1.5 eV": 0.37}, "shares_at_the_fermi_level_percent": {"Pt 5d": 76, "Cu 3d": 5, "In 5s": 3, "In 5p": 2, "the rest": 14}, "states_at_the_fermi_level_per_eV_per_atom_of_its_element": {"Pt 5d": 0.99, "Cu 3d": 0.41, "In 5s": 0.25, "In 5p": 0.15}}, "structure": {"cell": {"a": 3.947, "c": 7.863}, "sites": [["Pt", "1a", 0, 0, 0], ["Pt", "1b", 0, 0, 0.5], ["Pt", "4i", 0, 0.5, 0.2394], ["Cu", "1c", 0.5, 0.5, 0], ["In", "1d", 0.5, 0.5, 0.5]], "relaxed_in": "r²SCAN", "starting_structure": "a calculated one from the Alexandria database"}, "ground_state": {"method": "r²SCAN", "program": "our DFT code", "energy_above_hull_meV_per_atom": 27, "magnetic_order": "none"}, "notes_on_the_results": {"notes": ["Within 1.5 eV of the Fermi level the density of states, per eV and atom and averaged over about 0.1 eV, is highest (1.86) at −1.10 eV. Within 1.5 eV of the Fermi level it is lowest (0.094) at +1.40 eV."]}, "run_times": {"this_property": ["Our DFT code, r²SCAN single point with density of states (8 atoms, 405 k-points, 2,601-point k-mesh for the density of states): 14 s on 16 vCPUs (AMD EPYC)."]}}